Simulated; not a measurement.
{"series": "Loss of Cl from M(CF3)Cl3 as a radical, in the gas", "what_changes": "the central atom, M", "about": "These values are gathered from the members' own records, and the series may have further members that aren't given here. A pair of members is compared in the methods that have both. The methods disagree on it if two put it in opposite orders, each by more than any stated margin, and it's otherwise too close to tell if one is within that margin. Signs are counted likewise. A percentage is null where the mean size is within the margin. Agreement between methods doesn't show that they're right.", "quantities": [{"quantity": "the reaction's enthalpy at 298 K, in kJ/mol", "methods_and_checks": [{"for": ["Hf(CF3)Cl3"], "about": "Single points, in Gaussian bases, on PBE0-D3(BJ) structures, with shared vibrational and spin–orbit terms. CCSD(T) is in a triple-zeta basis, with MP2's correction to quadruple zeta. A member may never have been made. The check that follows covers only the members that are marked as within it. On 30 measured transition metals' bond enthalpies (nearly all to F, Cl or methyl, and none of them to Zr or Hf), ωB97M-V is off by a mean of 18 kJ/mol (4.8%), and passes the marks that were set beforehand."}, {"for": ["Si(CF3)Cl3", "Ge(CF3)Cl3", "Sn(CF3)Cl3"], "about": "Single points, in Gaussian bases, on PBE0-D3(BJ) structures, with shared vibrational and spin–orbit terms. CCSD(T) is in a triple-zeta basis, with MP2's correction to quadruple zeta. A member may never have been made. The check that follows covers only the members that are marked as within it. On 36 measured main-group bond enthalpies (nearly all to H, halogens or alkyls, and none of them to Ga or In), ωB97M-V is off by a mean of 10 kJ/mol (3.1%), and passes the marks that were set beforehand."}], "members": [{"member": "Hf(CF3)Cl3", "note": "By the learned potential, Hf(CF3)Cl2 has a rearranged form, with 1 C–F bond broken, that is about 222 kJ/mol lower. The values are for the intact form.", "ωB97M-V": 521.2, "PBE0-D3(BJ)": 516.7, "r²SCAN-D4": 523.8, "ωB97M(2)": 521.1, "CCSD(T)": 520.0}, {"member": "Si(CF3)Cl3", "note": "It's within the check.", "ωB97M-V": 468.2, "PBE0-D3(BJ)": 449.7, "r²SCAN-D4": 449.3, "ωB97M(2)": 464.6, "CCSD(T)": 458.7}, {"member": "Ge(CF3)Cl3", "note": "It's within the check.", "ωB97M-V": 379.0, "PBE0-D3(BJ)": 374.3, "r²SCAN-D4": 371.3, "ωB97M(2)": 385.8, "CCSD(T)": 382.4}, {"member": "Sn(CF3)Cl3", "note": "It's within the check.", "ωB97M-V": 355.9, "PBE0-D3(BJ)": 348.2, "r²SCAN-D4": 345.1, "ωB97M(2)": 359.0, "CCSD(T)": 353.0}], "agreement": {"margin": 4.0, "all methods": {"on_each_member's_sign": {"agree": 4, "disagree": 0}, "on_each_pair's_order": {"agree": 6, "disagree": 0}}, "PBE0-D3(BJ) against ωB97M-V": {"on_each_member's_sign": {"agree": 4, "disagree": 0}, "on_each_pair's_order": {"agree": 6, "disagree": 0}, "mean_difference": -8.85, "mean_absolute_difference_as_percent_of_the_mean_size": 2.1, "mean_absolute_difference_in_changes_between_members_as_percent_of_their_mean_size": 7.7}, "r²SCAN-D4 against ωB97M-V": {"on_each_member's_sign": {"agree": 4, "disagree": 0}, "on_each_pair's_order": {"agree": 6, "disagree": 0}, "mean_difference": -8.7, "mean_absolute_difference_as_percent_of_the_mean_size": 2.3, "mean_absolute_difference_in_changes_between_members_as_percent_of_their_mean_size": 11.6}, "ωB97M(2) against ωB97M-V": {"on_each_member's_sign": {"agree": 4, "disagree": 0}, "on_each_pair's_order": {"agree": 6, "disagree": 0}, "mean_difference": 1.55, "mean_absolute_difference_as_percent_of_the_mean_size": 0.8, "mean_absolute_difference_in_changes_between_members_as_percent_of_their_mean_size": 5.9}, "CCSD(T) against ωB97M-V": {"on_each_member's_sign": {"agree": 4, "disagree": 0}, "on_each_pair's_order": {"agree": 6, "disagree": 0}, "mean_difference": -2.55, "mean_absolute_difference_as_percent_of_the_mean_size": 1.0, "mean_absolute_difference_in_changes_between_members_as_percent_of_their_mean_size": 6.9}}}, {"quantity": "the length of the bond that breaks, in Å", "methods_and_checks": ["Relaxed in PBE0-D3(BJ), in the DFT code. On 33 measured gas-phase bond lengths, PBE0-D3(BJ) is off by a mean of 0.009 Å (0.5%), and passes the marks that were set beforehand."], "members": [{"member": "Hf(CF3)Cl3", "PBE0-D3(BJ)": 2.295}, {"member": "Si(CF3)Cl3", "PBE0-D3(BJ)": 2.018}, {"member": "Ge(CF3)Cl3", "PBE0-D3(BJ)": 2.115}, {"member": "Sn(CF3)Cl3", "PBE0-D3(BJ)": 2.296}]}]}